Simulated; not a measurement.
{"formula": "Hf6FeGa2", "space_group": "P-62m", "property": "plasma frequency and Fermi velocity", "method": {"name": "r²SCAN", "program": "The DFT code and BoltzTraP2 26.3.1", "known_error": "In our tests on 28 metals, its plasma frequencies missed the measured ones by 13% in the median and were mostly too high, most of all in the magnets Fe and FeSn, at 1.7 and 2.6 times the measured."}, "notes": ["BoltzTraP2 interpolated the bands from 285 irreducible k-points. The sums over the Fermi surface are at 300 K, without spin–orbit coupling, averaged over magnetic domains. The plasma frequency is Drude's, unscreened. All electrons are taken to have one mean free path λ, which isn't calculated. Correlations that make electrons heavier are left out.", "These are the figures of the magnetic order that is given, and can change much with that order.", "The remaining notes are on the crystal's structure and ground state.", "r²SCAN puts the magnetic metals Cr, Fe and Co too low in energy beside many of their compounds, so one that has been made can seem unstable, most of all where that element is among its competing phases.", "r²SCAN can give a metal moments that are too large, or that the real one lacks, and can choose the wrong order."], "caution": "The crystal's structure or ground state is in some doubt; see the notes after the results.", "values": {"plasma_frequency_eV": 3.17, "rms_fermi_velocity_1e5_m_per_s": 2.71, "resistivity_times_mean_free_path_1e-16_ohm_m2": 15.7, "lowest_plasma_frequency_eV": 1.77, "highest_plasma_frequency_eV": 4.88, "resistivity_times_mean_free_path_along_best_axis_1e-16_ohm_m2": 7.89, "resistivity_times_mean_free_path_along_worst_axis_1e-16_ohm_m2": 31.1}, "structure": {"cell": {"a": 7.726, "c": 3.338}, "sites": [["Hf", "3f", 0.3972, 0, 0], ["Hf", "3g", 0.749, 0, 0.5], ["Fe", "1a", 0, 0, 0], ["Ga", "2d", "1/3", "2/3", 0.5]], "relaxed_in": "r²SCAN", "starting_structure": "a calculated one from the Materials Project"}, "ground_state": {"method": "r²SCAN", "program": "dft", "energy_above_hull_meV_per_atom": 33, "magnetic_order": "antiferromagnetic"}, "notes_on_the_results": {"notes": ["The plasma frequency is 1.77 eV in the ab plane and 4.88 along c, with a root mean square of 3.17. On their own k-mesh, these sums have 1.01 states per eV and atom at the Fermi level.", "The resistivity times λ is 31.1 × 10⁻¹⁶ Ω m² in the ab plane and 7.89 along c, with a harmonic mean of 15.7.", "The remaining notes are on the crystal's structure and ground state.", "In its magnetic order, a distortion shifts atoms by up to 0.02 Å, which is averaged out in the structure that is given."]}, "run_times": {"this_property": ["r²SCAN single point with band energies, 5 runs (18 atoms, 360 k-points, spin-polarised): from 2.4 min (bands at 48 k-points) to 5.4 min (bands at 320 k-points) on 16 vCPUs (AMD EPYC), summing to 20 min.", "BoltzTraP2, band interpolation and Boltzmann transport, 3 runs (18 atoms, 34 bands): from 4 s (48 irreducible k-points) to 6 s (285 irreducible k-points) on 4 vCPUs (Intel Xeon), summing to 15 s.", "Together these used 5.4 vCPU-hours."]}}